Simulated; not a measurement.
{"formula": "Ti2VAuN", "space_group": "P4/mmm", "property": "magnetic ground state among collinear orders", "method": {"name": "r²SCAN", "program": "dft", "known_error": "On metals of V to Ni other than oxides and halides in our tests, it told rightly whether a magnet has a net moment or is an antiferromagnet in 82 of 96, made strong magnets' net moments 14% too large on average, and gave moments to 13 of 22 that have no magnetic order. Its competing phases and elements may have used any of our builds. Put on one zero, their energies agreed within 0.13 meV per atom in nine of ten, but about one magnetic run in fifty ended in another state."}, "notes": ["The moments are spins alone, and a site's is that within a sphere whose radius is about 0.4 of its atom's shortest bond.", "The values with spin–orbit coupling rest on a further run, with no atom moved and the spins started along c. All the others leave it out.", "Plain r²SCAN's moments in the antiferromagnetic metals that we tested were about right where the measured ones are large, but 1 to 2 μB too high where those are about 2 μB or less. Plain r²SCAN also gives moments, small or large, to many metals that have no magnetic order."], "caution": "Some of these results are doubtful; see the notes after them.", "values": {"magnetic_order": "antiferromagnetic", "kind_of_order_is_decided_in_this_method": true, "net_moment_μB_per_formula_unit": 0.0, "site_moments_μB": {"V": [1.38, -1.38]}, "with_spin_orbit": {"sizes_of_spin_moments_μB": {"V": 1.38}}, "without_it_on_the_same_k_points": {"sizes_of_spin_moments_μB": {"V": 1.38}}, "list_of_orders": [{"order": "the ground state's order (spins opposed in all of the V–V pairs at 4.00 Å and none at 4.11 Å)", "energy_meV_per_magnetic_atom": -98}, {"order": "spins opposed in all of the V–V pairs at 4.00 Å and half at 4.11 Å", "energy_meV_per_magnetic_atom": -55}, {"order": "parallel spins", "energy_meV_per_magnetic_atom": 0}, {"order": "spins opposed in all of the V–V pairs at 4.00 Å and all at 4.11 Å", "energy_meV_per_magnetic_atom": 30}]}, "structure": {"cell": {"a": 4.119, "c": 3.995}, "sites": [["Ti", "2e", 0, 0.5, 0.5], ["V", "1a", 0, 0, 0], ["Au", "1c", 0.5, 0.5, 0], ["N", "1b", 0, 0, 0.5]], "relaxed_in": "r²SCAN", "starting_structure": "a calculated one from the Alexandria database"}, "ground_state": {"method": "r²SCAN", "program": "dft", "energy_above_hull_meV_per_atom": 0}, "notes_on_the_results": {"notes": ["By their coarse meshes of k-points, the list's energies can be several meV off.", "Spins are opposed in all of the V–V pairs at 4.00 Å and in none at 4.12 Å. The spins form alternating (001) layers, 4.0 Å apart. The pairs that N bridges at over 140° are V–N–V at 4.00 Å (180°), all opposed.", "This is the lowest state found from seven collinear starts. The list's distances and energies, per V, are from rougher runs with fewer k-points, on the structure relaxed from parallel spins. With the two compared states relaxed and with the full k-points, this state lies 97 meV per V below parallel spins. The list leaves out further states, from +38 up."]}}